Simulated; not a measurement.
{"step": "Ni(iPr-amd)2* → Ni(CH3CH(CH3)NC(CH2)NCH(CH3)CH3)(iPr-amd)* + H*", "covered_by": "Ni*, 12 in the cell, or 7.8 a nm²", "abbreviations": {"iPr-amd": "N,N'-diisopropylacetamidinate, C8H17N2"}, "face": "NiSi(111)", "about": "Part of a network of reactions for the thermal atomic layer deposition of NiSi on itself. The slab was cut from the crystal at rev-vdW-DF2's lattice (a = 5.156, b = 3.364, c = 5.600 Å), and is 8.2 Å thick, with its lowest 57% of atoms held and Ni and Si outermost. In rev-vdW-DF2 it had the lowest surface energy, by only 1 to 3%, of 39 endings of 9 low-index faces that aren't polar, each in its smallest cell, at chemical potentials midway between those of the film's equilibria with its two neighbouring solids. In rev-vdW-DF2's tests of this slab with Cl, CO and an adatom, a finer k-mesh than the energies' moved an energy of adsorption by up to 0.01 eV (0.8%), a wider cell (where the site was the same) by 0.009 eV (0.7%), and more held layers by 0.03 eV (2.3%), where the percentages are of those energies' mean size.", "method": "Plane-wave PAW DFT in our DFT code. rev-vdW-DF2 made the structures and vibrations, from starts that learned potentials proposed, and r²SCAN+rVV10, optB88-vdW and RPBE are single points on those structures. optB88-vdW is close kin to rev-vdW-DF2, so their agreement shows little. RPBE has no dispersion, so it binds large fragments too weakly, to the slab and to each other. A star marks what is adsorbed. Energies are electronic, with no zero-point energy unless they say so. PET-MAD ran with D3 dispersion. The slab is Ni56Si64, with its lowest 68 atoms held, in a cell of 1.54 nm² by 27.5 Å, with a dipole correction. Its k-mesh is 2×2 shifted for structures and 3×3 shifted for energies, which are extrapolated from a Gaussian smearing of 0.2 eV. Each energy had a search for lower electronic states. rev-vdW-DF2's also tested for a magnet, and the other methods have spin only where it found one. But r²SCAN+rVV10, which favours magnets, was tried with spin on this layer in any case. In a bond or a structure the slab's atoms are marked (s) and the layer's (l), and z is from the slab's highest atom under the layer alone. Atoms count as bonded within 1.22 times the sum of their covalent radii plus 0.1 Å, and hollows of different stacking aren't told apart. Wavenumbers are with the slab held still, so by the reduced mass the stretch of a bond to one of its atoms is too low, by up to about half where that atom is much the lighter. The layer is held still too, so the stretch of a heavy atom's bond to one of its light atoms can be several times too low. The layer serves as the surface. Its atoms stay near their places in the lowest arrangement found in which all touch the slab, and none of the slab's moves by over about 1.8 Å. Each energy is taken against that layer alone. Whatever the equation names is added to the whole layer. Whether such a layer would form, or last at a process's temperature, isn't tested here. Each reactant and product is at its lowest found, in a cell of its own with the whole layer.", "the_layer_alone_in_rev-vdW-DF2": {"copies_by_their_bonds": {"Ni to 4 Ni and 4 Si": 4, "Ni to 1 Ni and 4 Si": 4, "Ni to 2 Ni and 3 Si": 4}, "contacts_of_bonding_length_between_copies": {"Ni–Ni": 12}, "it_rebuilds_the_face": "It moves atoms of the slab by up to about 1.1 Å."}, "search": "The learned potential PET-MAD began 18 scans and 40 guesses with the bonds half made, and refined the lowest. Another search began from a low pose of Ni(iPr-amd)2* that DFT had relaxed. DFT tried only the lowest few paths, and a lower one may exist. Moves between sites are taken to be faster than the step.", "known_errors": ["Against 15 barriers of small molecules on Ru, Rh, Ir and NiAl, derived from measurements (three are those of functionals that match molecular beams, one of them RPBE), the mean absolute error was 0.41 eV (46% of the mean size) in rev-vdW-DF2, 0.50 (55%) in r²SCAN+rVV10, 0.35 (39%) in optB88-vdW and 0.16 (18%) in RPBE. On average rev-vdW-DF2 put the 7 from the gas 0.56 eV (77%) too low, the 5 splittings on the surface 0.29 eV (31%) too low and the 3 recombinations 0.28 eV (22%) too high. In rev-vdW-DF2, 29 differences between them of over 0.2 eV (0.87 on average) were 58% off, and 86% had the right sign. So rev-vdW-DF2 missed our pass mark (0.2 eV and 25%, with differences under 50% off and 85% right in sign). RPBE met it. Trends between faces are barely tested. No measured case had a halogen, a precursor or a large ligand, or was on Mo or a silicide.", "In all 26 whole reactions that were checked against tabulated enthalpies (of metal halides, carbonyls and RuO₄), all four methods put the way from the gaseous precursor to the film too far uphill, by a mean 1.6 to 1.9 eV a molecule (47% to 57% of the mean size). Their spread doesn't show this error, and how it's shared among the steps is unknown.", "That check is of clean faces. Among spectators only two values were checked, water's binding among O on Ru and CO's barrier to burning among O on Rh (with 0.44 of a layer, against the measured 0.5), and the mean absolute error was 0.18 eV (20% of the mean size) in rev-vdW-DF2, 0.33 (37%) in r²SCAN+rVV10, 0.18 (21%) in optB88-vdW and 0.27 (30%) in RPBE. These are too few for a pass.", "A lower arrangement may exist. A fragment that is no step's reactant has seldom had such a start.", "Of 161 random states and tops on covered faces, a search twice as long from another seed found one lower by over 0.1 eV for 29 (18%), by 1.12 eV at most, and only a higher one for 25. It found one for 1 of the 2 that had none.", "In 14 random cases with no spin in the narrower cells, VASP's r²SCAN+rVV10 gave the saddles' heights over their two ends within 0.008 eV of this program's on average (1.0% of their mean size), and 0.04 eV at worst."], "outcome": "The top is a saddle that was converged on DFT's forces, with a negative curvature along its mode. DFT relaxations from its two sides gave the structures before and after it. Those could stop at 0.05 eV/Å, so either may be a shelf and no true minimum.", "top_above_the_reactants_eV": {"covered": {"rev-vdW-DF2": 0.7, "r²SCAN+rVV10": 0.71, "optB88-vdW": 0.79, "RPBE": 0.85, "range": "0.15 eV, 20% of their mean size (0.09 eV without RPBE)"}, "clean": {"rev-vdW-DF2": 1.15, "r²SCAN+rVV10": 1.2, "optB88-vdW": 1.21, "RPBE": 1.39}}, "top_above_the_free_molecule_eV": {"covered": {"rev-vdW-DF2": -3.58, "r²SCAN+rVV10": -3.85, "optB88-vdW": -3.76, "RPBE": 0.33, "range": "4.18 eV, 145% of their mean size (0.27 eV without RPBE)", "signs": "differ, but only by RPBE's"}, "clean": {"rev-vdW-DF2": -2.42, "r²SCAN+rVV10": -2.68, "optB88-vdW": -2.59, "RPBE": 1.29}}, "rise_of_the_top_from_the_clean_face_eV": {"rev-vdW-DF2": -1.17, "r²SCAN+rVV10": -1.16, "optB88-vdW": -1.17, "RPBE": -0.96, "range": "0.21 eV, 19% of their mean size (0.01 eV without RPBE)", "signs": "agree"}, "rates": {"about": "By transition-state theory, at kT/h over the highest in free energy of the top and the two sides, with no tunnelling, diffusion or count of equivalent paths. Where two fragments meet, a constant is per site, and is to be multiplied by both coverages. The adsorbate's atoms vibrate harmonically on a rigid slab, with imaginary modes and those under 50 cm⁻¹ raised to that, which understates the entropy of what is loosely bound. They leave out the layer's own vibrations and the entropy of its arrangements. The products apart have no energy here, so no rise to them is counted.", "°C": [200, 300, 400], "forward": {"rev-vdW-DF2_zero_point_change_to_the_top_eV": -0.18, "rev-vdW-DF2_prefactor_over_the_top_at_300_°C_per_s": "3.0e+12", "log10_rate_constant_per_s": {"rev-vdW-DF2": [6.9, 7.9, 8.6], "r²SCAN+rVV10": [6.8, 7.8, 8.6], "optB88-vdW": [5.9, 7.1, 8.0], "RPBE": [5.3, 6.6, 7.5], "range": [1.6, 1.3, 1.1], "range_without_RPBE": [1.0, 0.8, 0.6]}}, "from_the_gas": {"about": "Of an ideal gas that is trapped at every collision, and then either leaves or takes this step, on 15 sites a nm².", "collisions_per_site_and_s_at_10_Pa": [4400.0, 4000.0, 3700.0], "log10_chance_per_collision": {"rev-vdW-DF2": [0.0, 0.0, 0.0], "r²SCAN+rVV10": [0.0, 0.0, 0.0], "optB88-vdW": [0.0, 0.0, 0.0], "RPBE": [-11.8, -11.4, -11.1], "range": [11.8, 11.4, 11.1], "range_without_RPBE": [0.0, 0.0, 0.0]}}}, "in_rev-vdW-DF2": {"apart": {"Ni(iPr-amd)2*": "Ni to 1 Ni and 2 Si; N to 1 Ni (×2); N to 1 Si; H to 1 Ni"}, "along_the_path": {"before": {"eV_against_the_top_on_the_structures_mesh": -0.71, "parting_C29–H30_Å": 1.1, "bonded": "Ni to 1 Ni and 2 Si; N to 1 Ni (×2); N to 1 Si; H to 1 Ni"}, "top": {"eV_against_the_top_on_the_structures_mesh": 0.0, "parting_C29–H30_Å": 1.59, "bonded": "Ni to 1 Ni and 2 Si; N to 1 Ni (×2); C to 1 Ni; H to 1 Ni; N to 1 Si"}, "after": {"eV_against_the_top_on_the_structures_mesh": -0.52, "parting_C29–H30_Å": 2.58, "bonded": "Ni to 1 Ni and 2 Si; N to 1 Ni (×2); C to 1 Ni; H to 2 Ni; N to 1 Si"}}, "at_the_top": {"bonds_to_the_slab_Å": {"Ni1–Si(s)": [2.27, 2.29], "Ni1–Ni(l)": [2.46], "N7–Ni(l)": [1.96], "N18–Ni(l)": [1.95], "C29–Ni(l)": [2.27], "H30–Ni(l)": [1.56], "N45–Si(s)": [1.82]}, "own_bonds_Å": {"C2–C6": 1.52, "Ni1–N7": 2.03, "C6–N7": 1.38, "N7–C8": 1.51, "C8–C10": 1.53, "C8–C14": 1.54, "C6–N18": 1.32, "N18–C19": 1.48, "C19–C21": 1.53, "C19–C25": 1.53, "C29–C33": 1.47, "Ni1–N34": 1.97, "C33–N34": 1.33, "N34–C35": 1.47, "C35–H36": 1.14, "C35–C37": 1.52, "C35–C41": 1.54, "C33–N45": 1.39, "N45–C46": 1.47, "C46–C48": 1.54, "C46–C52": 1.52}, "bader_charge_e": -1.24, "bader_charges_e": {"Ni1": 0.18, "C2": 0.02, "C6": 0.94, "N7": -1.06, "C8": 0.3, "C10": 0.01, "C14": 0.01, "N18": -1.08, "C19": 0.35, "C21": 0.01, "C25": 0.01, "C29": -0.13, "C33": 0.9, "N34": -1.08, "C35": 0.34, "C37": 0.01, "C41": 0.02, "N45": -1.37, "C46": 0.36, "C48": 0.02, "C52": -0.04}, "work_function_eV": {"the_layer_alone": 4.9, "with_it": 3.41}, "wavenumbers_cm-1": "1026i 54 64 69 73 76 86 94 98 111 117 121 139 141 147 152 158 168 173 184 185 198 202 208 218 223 239 248 259 263 277 291 297 305 316 321 334 351 355 375 397 408 416 433 445 475 485 491 509 514 522 571 588 623 675 695 769 776 814 815 833 859 866 885 895 899 903 905 914 927 931 941 948 981 986 1003 1020 1028 1063 1079 1092 1093 1100 1106 1116 1125 1134 1141 1143 1155 1156 1200 1233 1254 1273 1284 1299 1301 1308 1318 1337 1339 1339 1342 1354 1357 1358 1361 1363 1382 1396 1397 1410 1411 1417 1420 1423 1430 1430 1431 1431 1436 1439 1442 1447 1449 1451 1452 1462 1479 1498 1647 2437 2657 2870 2905 2922 2923 2927 2929 2934 2940 2940 2954 2962 2966 2985 2992 2993 2994 2997 3000 3001 3001 3005 3008 3013 3019 3020 3024 3026 3029 3054 3075 3104", "structure_Å": "Ni1 0.00 0.00 1.48; C2 -1.84 0.90 4.44; H3 -0.77 0.87 4.64; H4 -2.25 1.79 4.95; H5 -2.29 0.01 4.90; C6 -2.07 0.92 2.94; N7 -1.13 1.54 2.15; C8 -0.50 2.82 2.65; H9 0.05 3.17 1.76; C10 -1.56 3.87 2.97; H11 -2.30 3.94 2.16; H12 -1.08 4.86 3.07; H13 -2.09 3.66 3.91; C14 0.55 2.72 3.77; H15 0.11 2.76 4.78; H16 1.24 3.57 3.68; H17 1.13 1.79 3.68; N18 -3.08 0.26 2.40; C19 -4.23 -0.04 3.27; H20 -4.05 0.40 4.26; C21 -5.46 0.69 2.72; H22 -6.25 0.65 3.48; H23 -5.82 0.23 1.79; H24 -5.22 1.74 2.51; C25 -4.48 -1.53 3.49; H26 -4.63 -2.06 2.53; H27 -3.65 -2.01 4.02; H28 -5.40 -1.67 4.09; C29 3.32 -2.39 2.40; H30 4.41 -1.99 1.32; H31 2.96 -3.42 2.49; H32 4.13 -2.22 3.12; C33 2.29 -1.35 2.37; N34 0.97 -1.51 2.28; C35 0.34 -2.81 2.55; H36 0.58 -3.53 1.71; C37 -1.17 -2.63 2.63; H38 -1.67 -3.61 2.73; H39 -1.42 -2.01 3.50; H40 -1.59 -2.15 1.73; C41 0.77 -3.46 3.88; H42 0.19 -4.38 4.03; H43 0.54 -2.77 4.71; H44 1.83 -3.72 3.94; N45 2.70 -0.02 2.26; C46 3.85 0.40 3.06; H47 4.76 -0.13 2.71; C48 3.63 0.09 4.55; H49 2.80 0.69 4.94; H50 3.39 -0.97 4.73; H51 4.53 0.33 5.13; C52 4.10 1.90 2.91; H53 4.86 2.25 3.62; H54 3.18 2.48 3.12; H55 4.54 2.15 1.91; Si(s) 1.99 0.87 0.83; Si(s) -0.95 -0.43 -0.56; Ni(l) -1.32 1.64 0.20; Ni(l) -3.05 -0.30 0.53; Ni(l) 4.01 -3.19 0.40"}}, "notes": ["Ni(iPr-amd)2* is bound differently on the clean face (Ni to 2 Ni and 3 Si; N to 1 Si (×2)), so the two faces' values are of unlike states."], "doubts": ["Some of these results are doubtful; see the notes after them."], "notes_on_the_results": {"doubts": ["Ni(iPr-amd)2* moves an atom of the slab or the layer by 1.09 Å, so it doesn't simply lie on the face as that was cut.", "The top moves an atom of the slab or the layer by 1.13 Å, so it doesn't simply lie on the face as that was cut."]}, "run_times": ["a search for a fragment's layers with the learned potential PET-MAD (157 atoms): 8,563 s on 16 vCPUs (AMD EPYC).", "anneals by molecular dynamics, and relaxations with a learned potential, and not DFT (132 atoms): 110 s on one shared H100.", "relaxations with a learned potential, and not DFT (132 atoms): 2 s on one shared H100.", "rev-vdW-DF2 relaxation of a slab in our DFT code, 5 runs (132 atoms): 207 to 671 s each on 16 vCPUs (AMD EPYC, Intel Xeon).", "rev-vdW-DF2 single point on a slab in our DFT code, with a search for lower electronic states, 4 runs (132 to 187 atoms): 91 to 1,531 s each on 16 vCPUs (AMD EPYC, Intel Xeon).", "a search for a fragment's poses with the learned potential PET-MAD (187 atoms): 7,175 s on 16 vCPUs (Intel Xeon).", "a search for a step's saddles with the learned potential PET-MAD, 2 runs (187 atoms): 2,151 to 2,497 s each on 16 vCPUs (AMD EPYC).", "rev-vdW-DF2 search for a saddle and its ends in our DFT code, with the learned potential PET-MAD choosing the steps, 2 runs (187 atoms): 1,217 to 4,073 s each on 16 vCPUs (AMD EPYC).", "r²SCAN+rVV10 single point on a slab in our DFT code, with a search for lower electronic states, 2 runs (132 to 187 atoms): 255 to 1,120 s each on 16 vCPUs (AMD EPYC, Intel Xeon).", "optB88-vdW single point on a slab in our DFT code, with a search for lower electronic states, 2 runs (132 to 187 atoms): 153 to 203 s each on 16 vCPUs (Intel Xeon).", "RPBE single point on a slab in our DFT code, with a search for lower electronic states, 2 runs (132 to 187 atoms): 84 to 182 s each on 16 vCPUs (AMD EPYC, Intel Xeon).", "r²SCAN+rVV10 single point on a slab in our DFT code, with a search for lower electronic states, 2 runs (132 to 187 atoms): 396 to 711 s each on 32 vCPUs (AMD EPYC).", "rev-vdW-DF2 force constants of an adsorbate by finite differences in our DFT code, 10 runs (187 atoms): 1,032 to 4,144 s each on 16 vCPUs (AMD EPYC, Intel Xeon)."]}